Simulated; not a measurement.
{"formula": "BaYAlTe4", "space_group": "P2_1/m", "property": "effective masses", "method": {"name": "r²SCAN+rVV10 without spin–orbit coupling or phonons, as the bare bands' conductivity masses, averaged over each edge's carriers at 300 K", "program": "The DFT code and BoltzTraP2 26.3.1", "known_error": "In our tests against HSE06 with spin–orbit coupling, r²SCAN's mean masses were 8% off for the electrons of 12 semiconductors and 13% off for the holes of nine, which were mostly too light."}, "notes": ["A carrier's mass is the harmonic mean over directions.", "The distance to the next band is the least at one k-point, among the states within 0.1 eV of the edge.", "Spin–orbit coupling on its heavy atoms can change the masses markedly.", "Coordinates of k are in the reciprocal axes of the conventional cell.", "The remaining notes are on the crystal's structure and ground state.", "Without spin–orbit coupling, a narrow gap in r²SCAN+rVV10 of a compound of Sb, Te, Hg or Tl can be too wide as well as too narrow.", "With spin–orbit coupling a gap in r²SCAN+rVV10 is usually too narrow, so it needn't be nearer the real one than the gap without."], "structure": {"cell": {"a": 7.229, "b": 7.581, "c": 9.169, "beta": 107.55}, "sites": [["Ba", "2e", 0.2245, 0.25, 0.0531], ["Y", "2e", 0.2327, 0.25, 0.5579], ["Al", "2e", 0.769, 0.25, 0.6752], ["Te", "2e", 0.5482, 0.25, 0.3995], ["Te", "2e", 0.5771, 0.25, 0.8703], ["Te", "4f", 0.0157, 0.5101, 0.7204]], "relaxed_in": "r²SCAN+rVV10", "starting_structure": "a calculated one from the Alexandria database"}, "values": {"electron_mass_mₑ": 0.51, "electron_masses_by_direction_mₑ": {"at 13° from a": 0.41, "along b": 0.53, "at 13° from the normal to the ab plane": 0.61}, "electron_density_of_states_mass_mₑ": 0.49, "effective_density_of_conduction_states_at_300_K_per_cm3": 8.7e+18, "conduction_bottom_at": "zone-boundary point k = (0.5, 0, 0)", "distance_to_the_next_conduction_band_eV": 0.59, "hole_mass_mₑ": 0.58, "hole_masses_by_direction_mₑ": {"along b": 0.24, "normal to the ab plane": 1.8, "along a": 2.5}, "hole_density_of_states_mass_mₑ": 0.91, "effective_density_of_valence_states_at_300_K_per_cm3": 2.2e+19, "valence_top_at": "Γ", "distance_to_the_next_valence_band_eV": 0.41}, "ground_state": {"method": "r²SCAN+rVV10", "program": "dft", "energy_above_hull_meV_per_atom": 90, "magnetic_order": "none"}, "run_times": {"this_property": ["r²SCAN+rVV10 single point with band energies, 6 runs (14 atoms, 24 k-points): from 12 s (bands at 40 k-points) to 46 s (bands at 320 k-points) on 16 vCPUs (AMD EPYC), summing to 2.6 min.", "BoltzTraP2, band interpolation and Boltzmann transport (14 atoms, 3 bands, 689 irreducible k-points): 15 s on 4 vCPUs (AMD EPYC).", "Together these used 43 vCPU-minutes."]}}